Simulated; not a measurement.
{"formula": "Mg2Zr2Rh3", "space_group": "R-3m", "property": "optical response and colour of a metal", "method": {"name": "r²SCAN", "program": "dft", "known_error": "In our tests on 21 metals, its reflectance near 633 nm missed the measured one by 4 percentage points in the median, but by 19 to 28 in copper, TiN and AuAl₂, and in an earlier test by 38 in VN."}, "notes": ["The spectrum is that of independent particles, without local fields or spin–orbit coupling. The free electrons' damping isn't calculated, but taken as 0.1 eV. The transitions between bands are smeared by 0.1 eV, and their lifetimes, which would smooth peaks and dips, are left out.", "A reflectance is a flat surface's at normal incidence, and the colour is that of its mirror reflection in daylight. They and ε are means over polarisations. The film is free-standing and has that mean ε, and the sunlight is AM1.5G. The sphere is far smaller than the wavelength, and a value for a range is a mean over photon energy.", "The lowest plasmon is taken as the first energy at which ε₁ rises through zero with an ε₂ under 2, or under 5 if that zero is sharp. The strongest peak of energy loss can lie far higher. Over 8 eV ε₁ often grazes zero, so the plasmon can be many eV wide, and another zero could have counted. Its energy hasn't been tested against measurement."], "structure": {"cell": {"a": 4.565, "c": 21.322}, "sites": [["Mg", "6c", 0, 0, 0.1318], ["Zr", "6c", 0, 0, 0.3833], ["Rh", "3a", 0, 0, 0], ["Rh", "6c", 0, 0, 0.2586]], "relaxed_in": "r²SCAN", "starting_structure": "a calculated one from the Alexandria database"}, "values": {"unscreened_plasma_energy_of_free_electrons_eV": 4.07, "least_unscreened_plasma_energy_over_polarisations_eV": 3.21, "polarisation_of_plasmon_and_onset": "across c", "lowest_plasmon_eV": 13.23, "interband_onset_eV": null, "reflectance_percent": {"450 nm": 40, "550 nm": 52, "633 nm": 52, "650 nm": 52}, "permittivity_at_633_nm": {"ε1": 0.61, "ε2": 19}, "interband_ε2": {"0.5 eV": 57, "0.75 eV": 47, "1 eV": 29, "1.25 eV": 21, "1.5 eV": 18, "2 eV": 19, "3 eV": 10, "5 eV": 10}, "colour_CIELAB": {"L*": 77, "a*": -3, "b*": 10, "C*": 10}, "sunlight_absorbed_by_an_opaque_piece_percent": 44, "daylight_through_a_10_nm_film_percent": 28, "width_of_hyperbolic_range_eV": 0.0, "absorption_of_a_small_sphere_in_water_um2_per_um3": {"400 to 700 nm": 17, "700 to 1350 nm": 6.7}, "mean_interband_ε2_from_800_to_2500_nm": 33}, "ground_state": {"method": "r²SCAN", "program": "dft", "energy_above_hull_meV_per_atom": 41, "magnetic_order": "none"}, "notes_on_the_results": {"notes": ["The free electrons' plasma energy is 4.07 eV (4.4 across c and 3.2 along c). The plasmon is given for light polarised across c, where the crystal conducts best. That polarisation's ε₁ first rises through zero at 1.72 eV, but with an ε₂ of 16 that is too damped to count as a plasmon. The lowest zero that is sharp, or has little loss, is the plasmon at 13.23 eV.", "Up to 8 eV, the mean ε₂ of the transitions between bands has a local peak of 16 at 4.2 eV. For light polarised across c, the ε₂ of the transitions between bands is already over 1 at 0.3 eV, the lowest energy that is looked at, so no onset is given. A clear window, in which it stays under 1 just above the plasmon, is looked for only where the plasmon lies under 5 eV.", "At 633 nm, depending on the polarisation, it reflects 49% across c and 58% along c, a contrast of 8 points by the unrounded values.", "The absorption of a small sphere of it in water has no strong, clear peak between 0.5 and 5 eV, but rises to 52 μm² per μm³ by 5 eV. The sphere's plasmon needs ε₁ near −3.5 and a small ε₂.", "From 2.29 eV to 3.09 eV, ε₁ is negative for one polarisation and positive for another, and that is the widest of several such stretches. But to count as hyperbolic it has to be larger in size than ε₂ in both, and no such range is 0.05 eV wide. Within that stretch it comes nearest at 2.71 eV, where ε is 3.1 + 10i across c and −3.1 + 9.8i along c."]}, "run_times": {"this_property": ["r²SCAN single point with independent-particle optics (7 atoms, 500 k-points, 112 bands, k·p interpolation between the k-points): 61 s on 4 vCPUs (AMD EPYC)."]}}